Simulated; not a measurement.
{"formula": "Ni2CoBr6", "space_group": "C2/m", "property": "effective masses", "method": {"name": "r²SCAN+U+rVV10 without spin–orbit coupling or phonons, as the bare bands' conductivity masses, averaged over each edge's carriers at 300 K", "program": "The DFT code and BoltzTraP2 26.3.1"}, "notes": ["A carrier's mass is the harmonic mean over directions.", "The distance to the next band is the least at one k-point, among the states within 0.1 eV of the edge.", "The moments are held in their order, which a real crystal may have lost at 300 K. Another order, even of nearly the same energy, can halve or double a heavy mass.", "Values are capped at 50 mₑ. A heavier mass is only rough, and the interpolation's noise can make it far too light.", "These masses can depend strongly on the U, and with the same U two codes differed by a quarter in one of our tests. Real carriers in such a crystal may hop as small polarons, which are left out.", "The remaining notes are on the crystal's structure and ground state.", "In our tests on five chlorides and bromides, the gap in r²SCAN with a U was up to 1.5 eV too narrow.", "r²SCAN+U+rVV10 can choose the wrong magnetic order, or give one to a crystal that really has none."], "caution": "Some of these results are doubtful; see the notes after them.", "structure": {"cell": {"a": 13.801, "b": 3.684, "c": 8.846, "beta": 106.12}, "sites": [["Ni", "4i", 0.3326, 0, 0.665], ["Co", "2a", 0, 0, 0], ["Br", "4i", 0.0347, 0, 0.3039], ["Br", "4i", 0.3001, 0, 0.3668], ["Br", "4i", 0.3641, 0, 0.9638]], "relaxed_in": "r²SCAN+U+rVV10 (U = 2.4 eV on Ni and 2.3 eV on Co)", "starting_structure": "a calculated one from the Alexandria database"}, "values": {"electron_mass_mₑ": 9.3, "electron_masses_by_direction_mₑ": {"along b": 3.4, "at 20° from [101]": 37, "at 5° from [10−1]": "over 50"}, "electron_mass_within_layers_mₑ": 6.3, "electron_density_of_states_mass_mₑ": 12, "effective_density_of_conduction_states_at_300_K_per_cm3": 1.1e+21, "distance_to_the_next_conduction_band_of_its_spin_eV": 0.0, "hole_mass_mₑ": 2.5, "hole_masses_by_direction_mₑ": {"along b": 1.5, "at 26° from [101]": 1.9, "along [10−1]": "over 50"}, "hole_mass_within_layers_mₑ": 1.7, "hole_density_of_states_mass_mₑ": 5.5, "effective_density_of_valence_states_at_300_K_per_cm3": 3.3e+20, "distance_to_the_next_valence_band_of_its_spin_eV": 0.0}, "ground_state": {"method": "r²SCAN+U+rVV10", "program": "dft", "energy_above_hull_meV_per_atom": 1, "magnetic_order": "antiferromagnetic"}, "notes_on_the_results": {"notes": ["Electrons: 3.44 mₑ along b, 37.2 at 20° from [101] and 190 at 5° from [10−1], with a harmonic mean of 9.30. Within the layers the mass runs from 3.44 mₑ along b to 37.5 at 26° from [101], with a harmonic mean of 6.31. Their density-of-states mass, with all bands and valleys, is 12.2 mₑ. At the edge's own wavevector, the next band of its spin lies 0.06 eV higher. Among the states within 0.1 eV of the edge, that vertical distance falls to zero.", "Holes: 1.48 mₑ along b, 1.88 at 26° from [101] and 290 along [10−1], with a harmonic mean of 2.48. Within the layers the mass runs from 1.48 mₑ along b to 1.88 at 26° from [101], with a harmonic mean of 1.66. Their density-of-states mass, with all bands and valleys, is 5.54 mₑ. At the edge's own wavevector, the next band of its spin lies 0.01 eV lower. Among the states within 0.1 eV of the edge, that vertical distance falls to zero.", "The magnetic cell is twice as large as the crystal's primitive cell. That folds the bands, so the next band can be the same one, brought from another wavevector."], "on_the_method": {"known_error": "We have no test on magnets or on bands as narrow as its electrons', whose masses depend strongly on the functional and the U, and whose real carriers often hop as small polarons."}}, "run_times": {"this_property": ["r²SCAN+U+rVV10 single point with band energies, 7 runs (18 atoms, 100 k-points, spin-polarised): from 13 s (bands at 43 k-points) to 2.1 min (bands at 320 k-points) on 16 vCPUs, summing to 6.0 min.", "BoltzTraP2, band interpolation and Boltzmann transport (18 atoms, 24 bands, 623 irreducible k-points): 37 s on 4 vCPUs (AMD EPYC).", "Together these used 98 vCPU-minutes."]}}